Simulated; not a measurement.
{"formula": "YSn2", "space_group": "Cmcm", "property": "surface energy and work function", "of": {"face": "(0 0 1)", "termination": "YSn2, with YSn2 at 2.16 Å beneath it as cut"}, "method": {"name": "r²SCAN on a slab", "program": "dft", "known_error": "In our r²SCAN tests, work functions were 0.2 eV too low on average and up to 0.7 (37 faces of 16 crystals), and five elements' mean surface energies within 21% of measurement; compounds' are untested."}, "notes": ["The surface stress is rough: in our test on one face of a metal, it went from 0.8 to 1.9 N/m with the mesh and the thickness.", "The cut breaks 16.4 Y–Sn (3.15 to 3.31 Å) and 8.2 Sn–Sn (2.95 to 3.08 Å) bonds per nm², for the two new faces together.", "The slab is bare and stoichiometric. A learned potential (PET-OMat) chose its cut and starting positions, from which r²SCAN relaxed it. A reconstruction may have been missed, and no other thickness was tried.", "The values leave out spin–orbit coupling."], "structure": {"cell": {"a": 4.394, "b": 16.661, "c": 4.323}, "sites": [["Y", "4c", 0, 0.1009, 0.25], ["Sn", "4c", 0, 0.4396, 0.25], ["Sn", "4c", 0, 0.7486, 0.25]], "relaxed_in": "r²SCAN", "starting_structure": "a calculated one from the Materials Project", "slab": {"atoms": 24, "thickness_A": 17.3, "surface_cell": {"a": 4.39, "b": 8.62, "gamma": 75.2}}}, "values": {"surface_energy_J_per_m2": 0.99, "work_function_eV": 3.92, "tensile_surface_stress_averaged_over_directions_N_per_m": 1.4, "outer_atoms_move_out_from_slab_middle_A": {"Y": 0.05, "Sn": {"least": -0.03, "greatest": 0.17}}}, "ground_state": {"method": "r²SCAN", "program": "dft", "energy_above_hull_meV_per_atom": 0, "magnetic_order": "none"}, "notes_on_the_results": {"notes": ["Another cut of this face gives 0.99 J/m²."]}, "run_times": {"this_property": ["The learned potential PET-OMat, first guess at the structure, which DFT may not use (6 atoms): 7 s on 4 vCPUs (AMD EPYC).", "The learned potential PET-OMat, screening and relaxations of candidate slabs, 4 runs (at most 112 atoms): from 29 s (1 face) to 2.5 min (13 faces) on 16 vCPUs, summing to 4.1 min.", "r²SCAN relaxation in a fixed cell, 4 runs (cell with vacuum): from 17 s (12 atoms, 81 k-points, 4 steps) to 3.1 min (48 atoms, 27 k-points, 7 steps) on 16 vCPUs (AMD EPYC), summing to 5.2 min.", "r²SCAN single point, 6 runs: from 15 s (6 atoms, 1,365 k-points) to 2.5 min (48 atoms, 52 k-points, cell with vacuum) on 16 vCPUs (AMD EPYC), summing to 5.5 min.", "r²SCAN single point, 2 runs (6 atoms): 25 s (1,352 k-points) and 92 s (1,326 k-points) on 4 vCPUs (Intel Xeon).", "Together these used 4.1 vCPU-hours.", "These runs were for 4 cuts of its faces together."]}}